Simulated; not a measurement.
{"property": "capture of carriers at a defect's level", "host": "wurtzite GaN", "formula": "GaN", "space_group": "P6_3mc", "defect": "Be on a site of Ga next to P on a site of N", "symbol": "Be_Ga–P_N", "level": "(+3/+2)", "method": "Every value is calculated by DFT, and not measured, in our plane-wave PAW DFT code. Each is under its method's name: the screened hybrid HSE06; DD-r²SCAN, which is r²SCAN with a share of 1/ε∞ = 0.184 of unscreened exact exchange; the middle-range hybrid HISS; or plain r²SCAN, whose gap is too narrow. The cell has 156 sites, on r²SCAN's lattice, with one mean-value k-point and smooth cutoffs centred on 480 eV (HSE06 and HISS) and 510 eV (DD-r²SCAN and r²SCAN). Each charge's start came from a search of many sites, shapes and spins in r²SCAN and HSE06, on an earlier build. HSE06 relaxed those starts. To find two states that a downhill path joins, one charge's structure is then given the other charge and relaxed. Each method relaxed both states at those spins, and followed each along the line through the minima, with closed shells kept unpolarised. Lower electronic states were searched for at both minima's structures, and not at the other points. The points take a looser SCF tolerance than the default, which moved a test's energy by under 0.2 meV. Where the carrier leaves its orbital on the defect, the difference of the two curves is extended as a straight line. Levels have Kumagai and Oba's correction (Phys. Rev. B 89, 195205), and count from that method's own band edges. The ions beyond the cell are added, as a second vibration that a point charge displaces, to the relaxation energies, Huang–Rhys factors, light, barriers and cross-sections. Cross-sections follow Alkauskas, Yan and Van de Walle (Phys. Rev. B 90, 075202), on each method's anharmonic curves. All take HSE06's electron–phonon coupling with the bands within 26 meV of the edge, uncorrected for the cell's charge, and a point charge's Sommerfeld factor at HSE06's harmonic mean mass. That analysis is by our own code. There is no spin–orbit coupling, dispersion term, vibrational entropy or narrowing of the gap by vibrations.", "lab_check": {"result": "This kind missed most of the marks that were set before it was compared with measurements. Only its levels passed. The figures are HSE06's, mostly for Si, Ge and GaN, and no gate oxide or silicon nitride was checked.", "levels": "Passed in HSE06 and DD-r²SCAN, and missed in the other two. 55 of 57 were found, and missed by 0.13 eV on average (10% of the gap), and by up to 0.67. DD-r²SCAN's missed by 0.13, HISS's by 0.18 and r²SCAN's by 0.28. Differences within a host missed by 0.14 eV, which is 90% of their mean size, though those over 0.2 eV had the right sign in 93% of pairs. The only three in oxides (Ga₂O₃ and ZnO) were all about 0.4 eV too shallow (34 to 71% of their depth). HSE06's gaps of GaN and AlN are 8% too narrow, and the other hybrids' 5 to 16% too wide. Oxides' gaps may be further off.", "relaxation_energies": "Missed. 20 were too large by 0.17 eV on average (53% of the measured mean), as an offset and not a factor, and the other hybrids' were larger still. In GaN about 0.07 eV of that comes from how the measured ones are defined. Changes within a host were good to 28%, and those over 0.1 eV had the right sign in 96% of pairs. Ten phonon energies were 37% too low, largely as they leave out the ions beyond the cell.", "light": "Missed. All 16 energies were too low, by 0.45 eV on average (17%; DD-r²SCAN's missed by 12% and HISS's by 11%) and by up to 1.3 in ZnO, though changes over 0.2 eV within a host all had the right sign. Ten widths in GaN were within 11% on average, but their order was unreliable.", "cross_sections": "Missed badly. 30 of 44 got a value. The 16 that release under three times their relaxation energy were off by a median factor of 10, and by up to 10⁵. The other 14 were off by a median factor of about 6,000, and by up to 10¹⁰ or more, nearly all too low, as were all 7 at attractive centres.", "barriers": "Missed. The cross-sections' own had a value for only 11, which missed by 0.02 eV on average, or as much as their size. Of the 16 classical barriers on the curves, 8 were under 0.1 eV, and the rest were 0.12 to 2.3 eV. So a high barrier or a small cross-section here doesn't show that the real capture is slow."}, "known_error": "A random sample, of 69 levels of 25 defects, was repeated in HSE06 in a cell about twice as large, at one k-point. In gaps over 2 eV the levels moved by 0.3% of the gap on average, the relaxation energies by 1.5% of their mean and the barriers by 5% of theirs. In narrower gaps those were 1.3%, 7% and 27%, the last mostly in a few cases. Cross-sections typically moved under twofold, but at worst by over 10⁵ (in Ge). By the later, fuller set of those repeats, about one in nine distances between the minima, and one in seven Huang–Rhys factors, moved by 10% or more. Searching 26 crossings in all coordinates changed their barriers by about 20% of their mean, and lowered 5 by over 0.1 eV. In a small cell, VASP's HSE06 repeated 172 sums of the two relaxation energies to 0.3% of their mean in the wider gaps, and to 0.5% in the narrower. In one more it ended in another electronic state, and was 55% higher. A barrier that rests on an extended curve is rough. Searching 61 defects again, with three times the random moves, found a lower state at 7 of their 183 stable charges (4%).", "definitions": "Q is the mass-weighted distance along the straight line from the higher charge's minimum (x = 0) to the lower's (x = 1). A charge's relaxation energy is its energy at the other's structure above its own minimum. Its phonon energy is from the cell's curvature along Q about that minimum, and its Huang–Rhys factor counts the phonons in its relaxation. A barrier on the curves is the least classical energy at which the two states meet, with the carrier at its band's edge. Tunnelling or a crossing off the line can make a real activation energy far lower, and a repulsive centre's field adds to it. Marcus's is (released − λ)²/4λ, for the mean relaxation energy λ, where the two are within twofold. A capture is inverted if it releases more than the final charge's relaxation energy. Light's energies are vertical ones, between the level and that band's edge. They're given where they lie in the gap and both charges keep the carrier on the defect, and don't show that it glows. A width is at half height, for a Gaussian. It takes one vibration along the line for all those in the cell, and so is narrower than they would give wherever soft and stiff ones both take part. A cross-section is for direct capture by many phonons alone, into one final structure, and is the coefficient over √(3kT/m), with the density-of-states mass. It leaves out capture through excited or hydrogen-like states, other vibrations, Auger capture and light, so a real one can be far larger. The carrier is taken to be in its band, though many oxides trap holes by themselves. A host's atom between the sites, with an empty site beside it, has sometimes just swung aside by about 1 Å, with its bonds whole. A small v is a vacancy.", "notes_with_values_in_HSE06_unless_they_name_another_method": ["Some of these results are doubtful; see the notes after them."], "band_gap_eV": {"HSE06": 3.21, "DD-r²SCAN": 3.69, "HISS": 4.06, "r²SCAN": 2.36}, "level_above_valence_band_eV": {"HSE06": 0.34, "DD-r²SCAN": 0.46, "HISS": 0.72, "r²SCAN": -0.38}, "distance_between_the_minima_u½Å": {"HSE06": 5.87, "DD-r²SCAN": 5.87, "HISS": 5.71, "r²SCAN": 6.09}, "longest_move_of_an_atom_Å": {"HSE06": 0.67, "DD-r²SCAN": 0.67, "HISS": 0.64, "r²SCAN": 0.7}, "part_of_each_relaxation_energy_from_ions_beyond_the_cell_eV": 0.14, "states": [{"charge": 3, "net_spin_μB": 0, "structure_in_HSE06": "One Be lies 0.56 Å from a 4-fold site of Ga, with 3 N at 1.65 to 1.79 Å and 1 P at 2.36 Å. One P lies between the sites, with 2 N at 1.73 to 1.81 Å, 3 Ga at 2.28 to 2.62 Å and 1 Be at 2.36 Å. A 4-fold site of N is empty, 2.48 Å from the Be and 1.32 Å from the P. Those two atoms are 2.36 Å apart. Of the host's other atoms, these have drawn apart: Ga–N from 1.95 to 2.56 Å.", "relaxation_energy_eV": {"HSE06": 1.12, "DD-r²SCAN": 1.1, "HISS": 1.37, "r²SCAN": 0.63}, "phonon_energy_meV": {"HSE06": 46, "DD-r²SCAN": 46, "HISS": 51, "r²SCAN": 42}, "Huang_Rhys_factor": {"HSE06": 23.0, "DD-r²SCAN": 22.0, "HISS": 26.0, "r²SCAN": 13.0}}, {"charge": 2, "net_spin_μB": 1, "structure_in_HSE06": "One Be lies 0.60 Å from a 4-fold site of Ga, with 3 N at 1.65 to 1.79 Å and 1 P at 2.17 Å. One P lies 0.73 Å from a 4-fold site of N, with 1 N at 1.74 Å, 1 Be at 2.17 Å and 2 Ga at 2.28 to 2.30 Å. Those two atoms are 2.17 Å apart. Of the host's other atoms, these have drawn apart: Ga–N from 1.95 to 2.95 Å.", "relaxation_energy_eV": {"HSE06": 2.35, "DD-r²SCAN": 2.48, "HISS": 2.63, "r²SCAN": 2.34}, "phonon_energy_meV": {"HSE06": 35, "DD-r²SCAN": 36, "HISS": 39, "r²SCAN": 33}, "Huang_Rhys_factor": {"HSE06": 64.0, "DD-r²SCAN": 67.0, "HISS": 65.0, "r²SCAN": 68.0}}], "electron_capture": {"reaction": "Be_Ga–P_N(+3) + e⁻ → Be_Ga–P_N(+2)", "centre": "attractive", "energy_released_eV": {"HSE06": 2.87, "DD-r²SCAN": 3.23, "HISS": 3.34, "r²SCAN": 2.75}, "barrier_rests_on_an_extended_curve_in": "HSE06, DD-r²SCAN, HISS and r²SCAN", "barrier_on_the_curves_eV": {"HSE06": "0.0 to 0.2, by where the extension begins", "DD-r²SCAN": "0.1 to 0.4, by where the extension begins", "HISS": "0.1 to 0.3, by where the extension begins", "r²SCAN": 0.04}, "Marcus's_barrier_eV": {"HISS": 0.23}, "emitted_light_eV": {"HSE06": 0.52, "DD-r²SCAN": 0.74, "HISS": 0.71, "r²SCAN": 0.41}, "doubts_on_the_cross_section": "An attractive centre often captures much faster through its hydrogen-like states.", "direct_multiphonon_cross_section_at_300_K_cm²": {"r²SCAN": 9e-15}, "in_HSE06": {"coupling_eV_per_u½Å": 0.0054, "coupling_taken_at": "Be_Ga–P_N(+2)", "Sommerfeld_factor_at_300_K": 22.0}}, "hole_capture": {"reaction": "Be_Ga–P_N(+2) + h⁺ → Be_Ga–P_N(+3)", "centre": "repulsive", "energy_released_eV": {"HSE06": 0.34, "DD-r²SCAN": 0.46, "HISS": 0.72, "r²SCAN": -0.38}, "Marcus's_barrier_eV": {"HISS": 0.21}, "absorbed_light_that_frees_the_carrier_eV": {"HSE06": 2.7, "DD-r²SCAN": 2.95, "HISS": 3.35, "r²SCAN": 1.95}, "doubts_on_the_cross_section": "The coupling was taken at a minimum beyond the stretch over which the curves follow one orbital, so it may be another orbital's. A point charge overstates the repulsion of so heavy or weakly screened a carrier.", "direct_multiphonon_cross_section_at_300_K_cm²": {"HSE06": "under 1e-24", "DD-r²SCAN": 3.4e-24, "HISS": 1.2e-23, "r²SCAN": "under 1e-24"}, "in_HSE06": {"coupling_eV_per_u½Å": 0.019, "coupling_taken_at": "Be_Ga–P_N(+3)", "Sommerfeld_factor_at_300_K": 7.2e-05}}, "agreement_between_methods": {"the_level_lies": {"in the gap's lower half": "HSE06, DD-r²SCAN and HISS", "outside the gap": "r²SCAN"}, "the_electron's_capture_is": {"inverted": "HSE06, DD-r²SCAN, HISS and r²SCAN"}, "the_hole's_capture_is": {"not inverted": "HSE06, DD-r²SCAN, HISS and r²SCAN"}, "range_of_λ_among_the_hybrids_as_percent_of_its_mean": 14}, "atoms_in_HSE06": {"orbital_that_takes_the_carrier": "By Löwdin's projections at x = 0.5 and one k-point, which can make like atoms differ, it has 43% on P1 (mostly p) and 17% on N4 (mostly p), and 3% on the half of the atoms that is furthest from the defect.", "bonds_and_near_distances_that_change_most_Å_from_+3_to_+2": ["N4–P1 1.806 → 2.911", "Ga5–N4 2.521 → 1.915", "Ga4–P1 2.616 → 3.049", "Be1–P1 2.363 → 2.170", "Ga4–N4 2.023 → 1.925", "Ga3–N4 2.019 → 1.934"], "columns": "atom | place at x = 0, in Å from the defect's middle | move to x = 1, in Å | moments at x = 0 and 1, in μB | Bader charges likewise", "nearest_atoms": ["Be1 | 0.90 1.07 0.69 | 0.01 0.05 0.01 | 0.00 0.04 | 1.71 1.70", "P1 | 0.12 -0.85 -0.46 | -0.43 0.49 0.12 | 0.00 0.42 | 0.82 0.14", "N1 | 0.59 2.44 -0.17 | 0.04 0.05 0.00 | 0.00 0.04 | -1.87 -1.86", "N2 | 0.61 0.75 2.29 | 0.01 0.02 0.00 | 0.00 0.04 | -1.87 -1.85", "N3 | 1.72 -0.21 -0.25 | -0.29 -0.07 -0.04 | 0.00 0.08 | -1.98 -1.92", "N4 | 0.49 -2.62 -0.36 | 0.08 -0.51 0.13 | 0.00 0.04 | -1.78 -1.66", "Ga1 | -0.92 -0.26 -2.49 | -0.09 0.09 -0.03 | 0.00 0.03 | 1.56 1.55", "Ga2 | -2.86 0.85 0.52 | 0.07 -0.01 -0.02 | 0.00 0.04 | 1.60 1.59", "Ga3 | -1.20 -2.31 0.70 | 0.19 -0.03 -0.15 | 0.00 0.03 | 1.52 1.53", "Ga4 | 2.24 -2.06 0.49 | -0.18 -0.05 -0.06 | 0.00 0.01 | 1.69 1.69", "N5 | -1.04 -2.12 -2.96 | 0.03 0.04 0.08 | 0.00 0.06 | -1.67 -1.66", "Ga5 | 0.56 -5.00 0.46 | 0.03 0.07 -0.05 | 0.00 0.01 | 1.65 1.69"]}, "curves_in_HSE06": {"columns": "x | Q in u½Å | the cell's energy in eV above its own minimum, of Be_Ga–P_N(+3) | of Be_Ga–P_N(+2). Brackets mark a point that the curve leaves out, as one charge's electrons are changing their state there or before it, and a dash one that wasn't obtained.", "points": ["-0.38 | -2.24 | 2.678 | –", "-0.31 | -1.81 | 1.455 | –", "-0.22 | -1.30 | 0.618 | –", "-0.18 | -1.06 | 0.367 | (2.769)", "0.00 | 0.00 | 0.000 | (2.210)", "0.17 | 0.98 | 0.147 | 1.757", "0.33 | 1.96 | 0.411 | 1.286", "0.50 | 2.94 | 0.645 | 0.823", "0.67 | 3.91 | 0.796 | 0.419", "0.83 | 4.89 | 0.880 | 0.121", "1.00 | 5.87 | 0.981 | 0.000", "1.19 | 6.96 | 1.313 | 0.206", "1.31 | 7.69 | (1.784) | 0.632", "1.44 | 8.47 | (2.617) | 1.436", "1.57 | 9.23 | (3.841) | 2.645"]}, "host_crystal": {"primitive_cell_Å": ["3.1839 0.0000 0.0000", "-1.5920 2.7574 0.0000", "0.0000 0.0000 5.1846"], "supercell_matrix": [[3, -1, 1], [-2, -3, 2], [1, -2, -2]], "nearest_image_Å": 12.6, "means_over_directions_in_r²SCAN": {"optical_permittivity": 5.43, "static_permittivity": 9.95, "mean_longitudinal_optical_phonon_meV": 91}, "masses_of_one_band_and_valley_in_HSE06": {"electron": {"density_of_states": 0.2, "harmonic_mean": 0.2}, "hole": {"density_of_states": 1.4, "harmonic_mean": 0.51}}}, "notes_on_the_results": {"notes_with_values_in_HSE06_unless_they_name_another_method": ["This Be_Ga–P_N(+3) lies 0.14 eV above the lowest that was found at that charge, and so is metastable. The level between the two charges' lowest states is at 0.49 eV from the valence band's edge.", "In Be_Ga–P_N(+3), P has left its site.", "Be_Ga–P_N(+3) is never the lowest charge (a negative U), by at least 0.04 eV: +5 and +1 are equal at 0.40 eV from the valence band's edge.", "The search for starts, in HSE06 or r²SCAN, met a state well under its own lowest Be_Ga–P_N(+3), at this charge or another, in which the host had rearranged further or another defect had formed. That state wasn't taken as a start.", "At the other charge's structure Be_Ga–P_N(+3) has a lower electronic state than the one whose values are given: by 0.05 eV in HSE06 (net spin 0 μB), 0.10 eV in DD-r²SCAN (net spin 2 μB), 0.09 eV in HISS (net spin 0 μB) and 0.06 eV in r²SCAN (net spin 2 μB).", "Be_Ga–P_N(+2) is never the lowest charge (a negative U), by at least 0.12 eV: +5 and +1 are equal at 0.40 eV from the valence band's edge.", "In HSE06, DD-r²SCAN and HISS the range of the electron's barrier includes an extension from a point at which two orbitals seem to mix, which tends to be too high.", "In HSE06 and r²SCAN the carrier changes its orbital on the defect between the minima. The curves keep to one orbital, so barriers beyond that change are less sure.", "In HSE06, DD-r²SCAN, HISS and r²SCAN an atom moves by over 0.6 Å, so one straight vibration describes the change only roughly.", "In DD-r²SCAN and HISS the curves leave out one or more points at or between the minima, from where the energy or slope breaks from their trend, so barriers beyond that are less sure.", "In r²SCAN the level lies outside the gap, so one of the two charges would give up its carrier to a band.", "In r²SCAN the relaxation energy of Be_Ga–P_N(+3) is from a calculated point that the curves leave out, where the carrier has partly spread. The extended curve passes above it, at 0.70 eV, since the spreading lowers that point and the extension can overshoot."]}, "run_times": ["HSE06 relaxation and search for lower electronic states in our DFT code, 4 runs (156 atoms): 19 to 32 s each on one H100.", "HSE06 in our DFT code: both charges' relaxations, the points of both curves, and the searches for lower electronic states (156 atoms): 202 s on one H100.", "HSE06 relaxation of the perfect supercell, and band edges in the primitive cell, in our DFT code (156 atoms): 19 s on one H200.", "HSE06 electron–phonon couplings with the band edges in our DFT code (156 atoms): 129 s on one H100.", "DD-r²SCAN in our DFT code: both charges' relaxations, the points of both curves, and the searches for lower electronic states (156 atoms): 263 s on one H100.", "DD-r²SCAN relaxation of the perfect supercell, and band edges in the primitive cell, in our DFT code (156 atoms): 17 s on one H200.", "HISS in our DFT code: both charges' relaxations, the points of both curves, and the searches for lower electronic states (156 atoms): 276 s on one H100.", "HISS relaxation of the perfect supercell, and band edges in the primitive cell, in our DFT code (156 atoms): 28 s on one H200.", "r²SCAN in our DFT code: both charges' relaxations, the points of both curves, and the searches for lower electronic states (156 atoms): 1,046 s on 32 vCPUs (AMD EPYC 9755).", "r²SCAN relaxation of the perfect supercell, and band edges in the primitive cell, in our DFT code (156 atoms): 12 s on one H200."]}